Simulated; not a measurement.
{"material": "amorphous Ge₀.₉Ga₀.₁O₁.₉₅ on monolayer WSe₂", "family": "amorphous insulators on monolayer channels", "design": {"channel": "WSe2", "host": "Ge", "guest": "Ga", "share": 0.1, "nitrogen": 0}, "what": "one periodic stack of amorphous Ge₀.₉Ga₀.₁O₁.₉₅ and monolayer WSe₂, with two interfaces", "formula": "Ga4W12Ge40H8O90Se24", "method": "A stack is periodic, with one perfect trigonal prismatic sheet of 12 formula units between the two faces of a film of the insulator. The film was melted and quenched alone by the learned potential PET-MAD, with every mass set to 25 u, and four hydrogens on each face, which extra anions balance (two H₂O in an oxide). Restraints kept it within 21 Å, the anions apart, and each hydrogen on an anion near its face. That potential, with D3's dispersion, laid the sheet on the film and set the stack's height. Then r²SCAN+rVV10 relaxed its atoms for up to about eight steps at Γ, and r²SCAN at one other k-point lined up the sheet and the film's middle by the potentials at their atoms. The insulator's edges are medians over 6 cells of the glass alone, which PET-MAD quenched and r²SCAN relaxed. They are from PBE0 with 1/ε∞ of exact exchange, in one snapshot of PET-MAD's zero-point and 300 K vibrations. The sheet is cut from the 2H crystal, as r²SCAN+rVV10 relaxes that. Its edges are the free sheet's in HSE06, each moved as spin–orbit coupling moves r²SCAN's. The code is our DFT code, but for the crystal, the spin–orbit shifts and the glass's ε∞, which are VASP's.", "check_against_measurements": {"summary": "This method failed its check, against 20 barriers for holes by photoemission on MoS₂ and WS₂ of one or more layers. A change of insulator was 1.31 eV off (root mean square), where 0.5 was allowed and predicting no change gives 1.28. The values were 1.0 eV off, and the worst, one each of TiO₂ and ZnO, 2.5 eV. Three changes of channel on silica were 0.95 eV off, against 0.57. Six conduction edges by internal photoemission were from 0.4 eV too low to 1.4 eV too high. These figures are from before hydrogen was tethered to the anions in the melt. The channel's gap, which the barrier for electrons subtracts, is unchecked, as are the density, the permittivity and the bonds.", "properties": {}}, "caveats": ["The barriers rest on the dipoles of the film's faces, which the potential and the assumed amount of hydrogen set, and the standard errors leave that out. The potential feels no long-range field, and nothing keeps a film unpolarised. So a stack's barriers are for the film's middle, between faces whose own can differ by 2 eV. An insulator that is grown on a sheet may meet it quite differently, and its screening of the sheet's gap isn't included.", "A stack has a gap if r²SCAN gives it over 0.3 eV at its one k-point. The others are averaged in, and the mean is unsound if they are the majority.", "By our own rule, a cell is partly crystallised if its cations' strongest Bragg peak is over half a perfect crystal's. Glassy ones have 0.15 to 0.4 of it, and some lie between.", "The hybrid's gaps of these glasses can miss those of real films by about 2 eV either way. Silica's is 9.9 eV against a measured 8.9 (Afanas'ev and Stesmans, 2000).", "The quick quench leaves defects in some films, such as molecules of water, or silicon with under four anions."], "this_stack": {"electron_barrier_ev": -1.195, "hole_barrier_ev": 6.059, "r2scan_gap_at_one_k_point_ev": 0.147}, "mean_of_all_stacks": {"electron_barrier_ev": -0.31, "hole_barrier_ev": 5.174, "percent_with_a_gap": 93.75}, "partly_crystallised": false, "strongest_bragg_peak_of_the_cations": 0.175, "closest_pair_across_without_hydrogen": {"atoms": "Se–O", "angstrom": 3.05}, "hydrogens_on_no_anion": 0, "quench_ps": 15.3, "structure_from_learned_potential": {"lattice_angstrom": [[11.424, 0.0, 0.0], [-5.712, 9.894, 0.0], [0.0, 0.0, 27.617]], "sites_fractional": [["W", 0.1761, 0.6554, 0.0645], ["Se", 0.843, 0.3221, 0.0048], ["Se", 0.8433, 0.3226, 0.125], ["W", 0.343, 0.989, 0.0642], ["Se", 0.0097, 0.6558, 0.0046], ["Se", 0.0096, 0.6558, 0.1249], ["W", 0.1764, 0.1556, 0.0637], ["Se", 0.8436, 0.8228, 0.0045], ["Se", 0.8432, 0.8227, 0.1251], ["W", 0.3434, 0.4898, 0.0636], ["Se", 0.0093, 0.1558, 0.0038], ["Se", 0.0111, 0.1563, 0.1243], ["W", 0.51, 0.8225, 0.0644], ["Se", 0.1757, 0.489, 0.0037], ["Se", 0.1772, 0.4889, 0.1243], ["W", 0.5103, 0.3226, 0.0638], ["Se", 0.1763, 0.9883, 0.0038], ["Se", 0.1768, 0.9904, 0.1243], ["W", 0.6767, 0.6565, 0.0647], ["Se", 0.3435, 0.3225, 0.0033], ["Se", 0.3439, 0.3231, 0.1228], ["W", 0.8438, 0.9894, 0.0647], ["Se", 0.5109, 0.6569, 0.0039], ["Se", 0.5091, 0.6554, 0.1244], ["W", 0.6766, 0.1558, 0.0647], ["Se", 0.3431, 0.8219, 0.0043], ["Se", 0.3432, 0.8224, 0.1245], ["W", 0.8431, 0.4891, 0.0647], ["Se", 0.5105, 0.1555, 0.0041], ["Se", 0.5092, 0.1564, 0.1245], ["W", 0.0099, 0.8227, 0.0646], ["Se", 0.6772, 0.4903, 0.0046], ["Se", 0.6756, 0.4887, 0.1246], ["W", 0.0097, 0.3224, 0.0644], ["Se", 0.6774, 0.9895, 0.0047], ["Se", 0.6765, 0.989, 0.1248], ["O", 0.2309, 0.3105, 0.4303], ["O", 0.2466, 0.4652, 0.6551], ["O", 0.5789, 0.3509, 0.5587], ["O", 0.5097, 0.0313, 0.6998], ["O", 0.4384, 0.6423, 0.5914], ["O", 0.7445, 0.4353, 0.821], ["Ge", 0.5909, 0.1042, 0.859], ["Ge", 0.2833, 0.087, 0.6442], ["O", 0.513, 0.4658, 0.4568], ["O", 0.8729, 0.4811, 0.7196], ["Ge", 0.8461, 0.7892, 0.6216], ["O", 0.2431, 0.1803, 0.8027], ["O", 0.6826, 0.6736, 0.6418], ["O", 0.8797, 0.9527, 0.4523], ["Ge", 0.7565, 0.0278, 0.5744], ["O", 0.1119, 0.4589, 0.5607], ["O", 0.1521, 0.5081, 0.4551], ["O", 0.7703, 0.7815, 0.7411], ["O", 0.6801, 0.3097, 0.6542], ["O", 0.6804, 0.011, 0.2981], ["O", 0.0369, 0.4115, 0.2747], ["O", 0.9256, 0.1414, 0.594], ["O", 0.5234, 0.9818, 0.9041], ["O", 0.0437, 0.6404, 0.3246], ["O", 0.2056, 0.1846, 0.213], ["O", 0.7467, 0.8627, 0.5768], ["Ge", 0.8519, 0.4152, 0.661], ["O", 0.3231, 0.9296, 0.516], ["Ge", 0.1151, 0.5376, 0.3194], ["Ge", 0.5988, 0.8491, 0.4293], ["O", 0.5163, 0.2075, 0.8616], ["O", 0.9667, 0.7834, 0.5862], ["O", 0.3313, 0.1762, 0.5088], ["O", 0.3011, 0.9845, 0.7665], ["O", 0.4639, 0.3293, 0.2581], ["O", 0.3229, 0.3856, 0.5577], ["O", 0.7711, 0.5956, 0.3396], ["Ge", 0.1145, 0.3662, 0.4209], ["O", 0.4093, 0.1125, 0.6064], ["O", 0.2909, 0.3721, 0.7366], ["O", 0.4311, 0.289, 0.3752], ["Ge", 0.2166, 0.0744, 0.753], ["Ge", 0.318, 0.357, 0.7969], ["O", 0.9057, 0.5141, 0.6079], ["Ge", 0.936, 0.8358, 0.4484], ["O", 0.9836, 0.8062, 0.3915], ["Ge", 0.8375, 0.394, 0.8618], ["O", 0.2155, 0.3086, 0.3003], ["Ge", 0.4586, 0.1628, 0.3999], ["O", 0.4847, 0.4245, 0.8192], ["O", 0.9718, 0.5641, 0.5095], ["O", 0.2346, 0.4279, 0.8287], ["Ge", 0.2272, 0.9048, 0.4629], ["O", 0.5731, 0.1364, 0.5354], ["O", 0.7884, 0.1065, 0.7194], ["O", 0.3825, 0.5315, 0.3806], ["O", 0.1736, 0.1326, 0.6044], ["O", 0.6123, 0.8587, 0.6745], ["O", 0.0423, 0.977, 0.7467], ["O", 0.159, 0.7214, 0.5862], ["Ga", 0.7168, 0.6826, 0.296], ["O", 0.3471, 0.478, 0.2185], ["Ge", 0.5075, 0.2399, 0.5096], ["O", 0.0729, 0.1545, 0.5158], ["O", 0.5402, 0.1104, 0.3582], ["Ge", 0.9294, 0.1079, 0.4801], ["Ge", 0.2258, 0.2149, 0.5424], ["O", 0.1172, 0.6728, 0.6782], ["O", 0.9066, 0.942, 0.6542], ["O", 0.5575, 0.9, 0.5584], ["Ge", 0.0533, 0.5859, 0.4543], ["O", 0.8059, 0.6834, 0.4727], ["Ge", 0.8431, 0.0197, 0.2959], ["O", 0.8336, 0.4753, 0.9152], ["Ge", 0.0365, 0.6168, 0.7334], ["Ge", 0.9347, 0.8077, 0.732], ["Ge", 0.3971, 0.4011, 0.4074], ["O", 0.5762, 0.7518, 0.4899], ["O", 0.1821, 0.7483, 0.4383], ["O", 0.0903, 0.4076, 0.3619], ["O", 0.5628, 0.2399, 0.4511], ["Ge", 0.0996, 0.4389, 0.8031], ["O", 0.3012, 0.1652, 0.6994], ["Ge", 0.6453, 0.7339, 0.6961], ["Ge", 0.0755, 0.7599, 0.6329], ["O", 0.6961, 0.5875, 0.2401], ["Ge", 0.9244, 0.6431, 0.3659], ["O", 0.1443, 0.5779, 0.766], ["O", 0.0654, 0.1922, 0.688], ["O", 0.4919, 0.8204, 0.3697], ["O", 0.2881, 0.6431, 0.3094], ["O", 0.7653, 0.2181, 0.8684], ["O", 0.0834, 0.9059, 0.4837], ["Ge", 0.04, 0.5601, 0.5656], ["O", 0.9222, 0.733, 0.6739], ["O", 0.6403, 0.7248, 0.4111], ["Ge", 0.9547, 0.2421, 0.7118], ["O", 0.5351, 0.2479, 0.7597], ["O", 0.5589, 0.0299, 0.801], ["O", 0.7386, 0.963, 0.8553], ["Ge", 0.5682, 0.3318, 0.8154], ["O", 0.9588, 0.2373, 0.4412], ["O", 0.7846, 0.0783, 0.5133], ["Ge", 0.0164, 0.1043, 0.6343], ["O", 0.924, 0.5324, 0.4111], ["Ge", 0.6095, 0.0048, 0.3542], ["Ge", 0.4882, 0.9613, 0.5152], ["O", 0.5429, 0.6584, 0.2963], ["O", 0.9429, 0.1443, 0.3405], ["O", 0.4955, 0.6063, 0.718], ["O", 0.1733, 0.9225, 0.6579], ["Ge", 0.313, 0.3268, 0.2481], ["O", 0.9949, 0.2887, 0.7718], ["O", 0.3061, 0.0241, 0.417], ["O", 0.8328, 0.8661, 0.2942], ["Ga", 0.5919, 0.2085, 0.6033], ["Ge", 0.3775, 0.4622, 0.6851], ["O", 0.0078, 0.4538, 0.8511], ["O", 0.9979, 0.7239, 0.7675], ["O", 0.6802, 0.089, 0.6194], ["O", 0.6146, 0.6055, 0.5421], ["O", 0.9524, 0.3395, 0.6641], ["Ge", 0.4332, 0.66, 0.3375], ["Ge", 0.0449, 0.2682, 0.2965], ["O", 0.4609, 0.4071, 0.6452], ["O", 0.7136, 0.0076, 0.4016], ["Ge", 0.4761, 0.0731, 0.7571], ["Ge", 0.6514, 0.0244, 0.681], ["Ga", 0.5101, 0.462, 0.5833], ["O", 0.5005, 0.9164, 0.4565], ["Ge", 0.5757, 0.7415, 0.5556], ["Ga", 0.2646, 0.5007, 0.5916], ["O", 0.9516, 0.1374, 0.2504], ["Ge", 0.6352, 0.6363, 0.468], ["H", 0.5421, 0.42, 0.2523], ["H", 0.4142, 0.5539, 0.2373], ["H", 0.7641, 0.5613, 0.2392], ["H", 0.1122, 0.1467, 0.2238], ["H", 0.805, 0.539, 0.9068], ["H", 0.81, 0.0562, 0.8541], ["H", 0.7284, 0.9326, 0.8222], ["H", 0.5693, 0.9302, 0.9003]]}, "structure_after_r2scan": {"lattice_angstrom": [[11.424, 0.0, 0.0], [-5.712, 9.894, 0.0], [0.0, 0.0, 27.617]], "sites_fractional": [["W", 0.1998, 0.657, 0.0667], ["Se", 0.8671, 0.3239, 0.0063], ["Se", 0.8673, 0.324, 0.1272], ["W", 0.3673, 0.9912, 0.0663], ["Se", 0.0336, 0.6574, 0.0061], ["Se", 0.0336, 0.6576, 0.1272], ["W", 0.2007, 0.1574, 0.0661], ["Se", 0.8669, 0.8239, 0.0062], ["Se", 0.8677, 0.8251, 0.1273], ["W", 0.3672, 0.4914, 0.0664], ["Se", 0.0335, 0.1574, 0.0058], ["Se", 0.0343, 0.1576, 0.1266], ["W", 0.5337, 0.8241, 0.0667], ["Se", 0.2001, 0.491, 0.0059], ["Se", 0.2001, 0.4904, 0.127], ["W", 0.5337, 0.3239, 0.0664], ["Se", 0.2006, 0.9904, 0.0057], ["Se", 0.2008, 0.9914, 0.1268], ["W", 0.7001, 0.6585, 0.0671], ["Se", 0.3675, 0.3247, 0.0057], ["Se", 0.3675, 0.3245, 0.1261], ["W", 0.8671, 0.991, 0.0665], ["Se", 0.5341, 0.6581, 0.0061], ["Se", 0.5329, 0.6574, 0.1274], ["W", 0.7003, 0.1576, 0.0666], ["Se", 0.3663, 0.8233, 0.0064], ["Se", 0.3668, 0.8244, 0.127], ["W", 0.8674, 0.4908, 0.0666], ["Se", 0.5342, 0.1583, 0.0059], ["Se", 0.5335, 0.1575, 0.1271], ["W", 0.0341, 0.8243, 0.0666], ["Se", 0.7, 0.4922, 0.0071], ["Se", 0.7003, 0.4906, 0.1271], ["W", 0.0337, 0.3241, 0.0664], ["Se", 0.7003, 0.991, 0.0061], ["Se", 0.7006, 0.991, 0.1271], ["O", 0.225, 0.3145, 0.4312], ["O", 0.2408, 0.4631, 0.6528], ["O", 0.5745, 0.3529, 0.5569], ["O", 0.5042, 0.0271, 0.6985], ["O", 0.4341, 0.6413, 0.5894], ["O", 0.7424, 0.4302, 0.8202], ["Ge", 0.5834, 0.0927, 0.8595], ["Ge", 0.2795, 0.0887, 0.6424], ["O", 0.5084, 0.468, 0.4547], ["O", 0.8678, 0.4801, 0.7187], ["Ge", 0.8446, 0.7898, 0.6186], ["O", 0.2379, 0.1794, 0.8001], ["O", 0.6803, 0.6734, 0.6385], ["O", 0.8759, 0.9562, 0.4492], ["Ge", 0.7519, 0.0284, 0.5729], ["O", 0.104, 0.4559, 0.5598], ["O", 0.1465, 0.5107, 0.4571], ["O", 0.7653, 0.7798, 0.7377], ["O", 0.675, 0.31, 0.6528], ["O", 0.6766, 0.0129, 0.2977], ["O", 0.0328, 0.4101, 0.2742], ["O", 0.9203, 0.1429, 0.5927], ["O", 0.4881, 0.9839, 0.9057], ["O", 0.031, 0.6361, 0.3233], ["O", 0.2198, 0.1796, 0.2191], ["O", 0.7435, 0.8635, 0.5744], ["Ge", 0.8467, 0.4143, 0.6602], ["O", 0.3162, 0.9301, 0.5159], ["Ge", 0.1066, 0.5368, 0.3186], ["Ge", 0.591, 0.851, 0.4277], ["O", 0.5106, 0.2003, 0.8577], ["O", 0.9661, 0.7825, 0.5842], ["O", 0.327, 0.1775, 0.5065], ["O", 0.2951, 0.9816, 0.7629], ["O", 0.468, 0.3402, 0.2706], ["O", 0.3174, 0.3861, 0.5552], ["O", 0.7598, 0.5956, 0.3426], ["Ge", 0.1098, 0.3718, 0.421], ["O", 0.4059, 0.1147, 0.6047], ["O", 0.288, 0.3748, 0.735], ["O", 0.4192, 0.2874, 0.3749], ["Ge", 0.2122, 0.0732, 0.7509], ["Ge", 0.3167, 0.3564, 0.795], ["O", 0.9001, 0.5134, 0.6072], ["Ge", 0.9321, 0.839, 0.4462], ["O", 0.9821, 0.8075, 0.3903], ["Ge", 0.8309, 0.3874, 0.8629], ["O", 0.2111, 0.3107, 0.3029], ["Ge", 0.4518, 0.1637, 0.3983], ["O", 0.4833, 0.4212, 0.816], ["O", 0.9654, 0.5662, 0.5094], ["O", 0.233, 0.4272, 0.8264], ["Ge", 0.2216, 0.9059, 0.4624], ["O", 0.5677, 0.1376, 0.5338], ["O", 0.7838, 0.1059, 0.7172], ["O", 0.373, 0.5348, 0.3814], ["O", 0.1703, 0.1342, 0.6022], ["O", 0.6145, 0.8617, 0.6694], ["O", 0.0377, 0.976, 0.7442], ["O", 0.1561, 0.7177, 0.5861], ["Ga", 0.7095, 0.6841, 0.2977], ["O", 0.3468, 0.4749, 0.2217], ["Ge", 0.5035, 0.2422, 0.5075], ["O", 0.0641, 0.1483, 0.5151], ["O", 0.5336, 0.1124, 0.3566], ["Ge", 0.9238, 0.1093, 0.4781], ["Ge", 0.2205, 0.2154, 0.5397], ["O", 0.1134, 0.673, 0.6782], ["O", 0.9053, 0.9423, 0.6512], ["O", 0.5524, 0.9003, 0.5572], ["Ge", 0.0469, 0.5875, 0.4541], ["O", 0.8011, 0.6877, 0.4708], ["Ge", 0.839, 0.0204, 0.2969], ["O", 0.8397, 0.4741, 0.9158], ["Ge", 0.0314, 0.6151, 0.7333], ["Ge", 0.9301, 0.8069, 0.7299], ["Ge", 0.3893, 0.403, 0.4063], ["O", 0.5713, 0.7538, 0.4882], ["O", 0.1768, 0.7491, 0.4382], ["O", 0.0821, 0.4144, 0.3635], ["O", 0.558, 0.2405, 0.4492], ["Ge", 0.0942, 0.4348, 0.803], ["O", 0.2941, 0.1661, 0.6974], ["Ge", 0.6419, 0.7343, 0.6923], ["Ge", 0.0734, 0.7594, 0.6323], ["O", 0.6842, 0.5919, 0.2413], ["Ge", 0.9163, 0.6421, 0.3654], ["O", 0.1369, 0.575, 0.7663], ["O", 0.0608, 0.1915, 0.6863], ["O", 0.485, 0.8233, 0.3691], ["O", 0.2793, 0.6479, 0.3104], ["O", 0.7565, 0.2115, 0.8693], ["O", 0.0776, 0.9075, 0.4826], ["Ge", 0.0337, 0.5584, 0.5649], ["O", 0.9192, 0.7338, 0.6715], ["O", 0.634, 0.7276, 0.4092], ["Ge", 0.9504, 0.2414, 0.7104], ["O", 0.5318, 0.2447, 0.7569], ["O", 0.5512, 0.0228, 0.7997], ["O", 0.687, 0.9549, 0.861], ["Ge", 0.5666, 0.327, 0.8135], ["O", 0.9539, 0.2425, 0.4414], ["O", 0.7792, 0.0781, 0.5117], ["Ge", 0.013, 0.1059, 0.6322], ["O", 0.9169, 0.5338, 0.4116], ["Ge", 0.6039, 0.0077, 0.353], ["Ge", 0.4815, 0.9618, 0.5145], ["O", 0.5365, 0.6614, 0.2971], ["O", 0.9379, 0.1496, 0.3403], ["O", 0.4907, 0.6095, 0.7141], ["O", 0.1713, 0.9234, 0.6556], ["Ge", 0.317, 0.3277, 0.2525], ["O", 0.9918, 0.2868, 0.77], ["O", 0.301, 0.0237, 0.4162], ["O", 0.8277, 0.8666, 0.3007], ["Ga", 0.5879, 0.2116, 0.6012], ["Ge", 0.3723, 0.4617, 0.683], ["O", 0.0005, 0.4423, 0.851], ["O", 0.9911, 0.7229, 0.766], ["O", 0.6756, 0.0914, 0.6174], ["O", 0.6094, 0.6067, 0.5396], ["O", 0.9479, 0.3396, 0.6629], ["Ge", 0.4239, 0.6611, 0.3369], ["Ge", 0.0416, 0.2665, 0.2946], ["O", 0.4554, 0.4067, 0.6429], ["O", 0.706, 0.0114, 0.4015], ["Ge", 0.4716, 0.0698, 0.7563], ["Ge", 0.6469, 0.0248, 0.6787], ["Ga", 0.5054, 0.4645, 0.5812], ["O", 0.4914, 0.9159, 0.4558], ["Ge", 0.5718, 0.743, 0.5536], ["Ga", 0.2592, 0.5007, 0.5896], ["O", 0.9481, 0.1328, 0.2505], ["Ge", 0.6302, 0.6389, 0.4655], ["H", 0.5455, 0.4243, 0.2582], ["H", 0.4266, 0.5523, 0.2351], ["H", 0.7591, 0.5806, 0.232], ["H", 0.1237, 0.1407, 0.2253], ["H", 0.7766, 0.5069, 0.915], ["H", 0.7786, 0.0225, 0.869], ["H", 0.6894, 0.9299, 0.8278], ["H", 0.5145, 0.9167, 0.911]]}, "definitions": "The barrier for holes is the channel's valence edge less the insulator's, and that for electrons is the insulator's conduction edge less the channel's. By our own rule, the glass's valence edge passes over one filled level for every 20 anions, which in oxides usually puts it 0.2 to 0.7 eV under the highest, and with nitrogen can put it further. Its conduction edge passes over up to as many empty levels that are spread over fewer than ten atoms.", "run_times": ["r²SCAN and HSE06 on the channel in our DFT code, 2 runs (3 to 12 atoms): 24 to 45 s each on 16 vCPUs (AMD EPYC, Intel Xeon).", "melt, quench and vibrations of the glass with PET-MAD, 6 runs (115 atoms): 2,161 to 2,364 s each on 4 vCPUs (AMD EPYC).", "r²SCAN relaxation of the glass in our DFT code, 6 runs (115 atoms): 174 to 769 s each on 16 vCPUs (AMD EPYC, Intel Xeon).", "levels of the glass in our DFT code, once with HSE06 and twice with dielectric-dependent PBE0, 6 runs (115 atoms): 509 to 985 s each on 16 vCPUs (AMD EPYC, Intel Xeon).", "melt and quench of the film with PET-MAD, 16 runs (142 atoms): 1,406 to 2,376 s each on 4 vCPUs (AMD EPYC, Intel Xeon).", "relaxation of the sheet on the film with PET-MAD and D3, 16 runs (178 atoms): 425 to 786 s each on 4 vCPUs (AMD EPYC).", "r²SCAN+rVV10 relaxation of the stack in our DFT code, 16 runs (178 atoms): 83 to 462 s each on 16 vCPUs (AMD EPYC, Intel Xeon)."]}